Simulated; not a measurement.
{"formula": "CrIrTe", "space_group": "Amm2", "property": "relaxed structure and formation energy", "method": {"name": "r²SCAN+rVV10", "program": "dft", "known_error": "On layered crystals in our tests, it missed measured formation enthalpies by 0.08 eV per atom and volumes by 1.9% on average. Its competing phases and elements may have used any of our builds. Put on one zero, their energies agreed within 0.13 meV per atom in nine of ten, but about one magnetic run in fifty ended in another state."}, "notes": ["The values with spin–orbit coupling rest on a further run, with no atom moved and the spins started along c. All the others leave it out.", "The hull is built from a list of measured and predicted phases of these elements, in the same method. Most of those were relaxed by a learned potential and then loosely by DFT, which in a few left the potential's cell as it was.", "In our tests the cohesive energies of 22 transition metals missed by 0.4 eV per atom on average, and a compound carries its elements' errors in proportion.", "The states at the Fermi level are averaged over about 0.1 eV.", "A label such as Cr1 counts that element's sites, in the structure's order.", "r²SCAN+rVV10 can give a metal moments that are too large, or that the real one lacks, and can choose the wrong order.", "r²SCAN's large moments on Cr made several metals' volumes over 5% too large in our tests."], "caution": "Some of these results are doubtful; see the notes after them.", "values": {"formation_energy_eV_per_atom": -0.222, "energy_above_hull_meV_per_atom": 139, "cohesive_energy_eV_per_atom": 4.84, "band_gap_eV": 0.0, "states_at_fermi_level_per_eV_per_atom": 0.44, "unenhanced_sommerfeld_coefficient_mJ_per_K2_per_mol_of_atoms": 1.03, "density_g_per_cm3": 10.01, "volume_Å3_per_atom": 20.57, "magnetic_order": "ferrimagnetic", "kind_of_order_is_decided_in_this_method": false, "net_moment_μB_per_formula_unit": 0.3, "formation_energy_with_spin_orbit_eV_per_atom": -0.216, "band_gap_with_spin_orbit_eV": 0.0, "states_at_fermi_level_with_spin_orbit_per_eV_per_atom": 0.44, "dimensions_of_bonding": 2, "is_polar": true, "nearest_neighbours_Å": {"Cr–Cr": 2.55, "Cr–Ir": 2.57, "Ir–Te": 2.62}, "neighbours": {"Cr1": "2 Cr at 2.55 Å, 6 Ir (2 at 2.67 and 4 at 2.73 Å) and 2 Te at 2.68 Å [1 more Te at 3.60 Å]", "Cr2": "2 Cr at 2.55 Å, 6 Ir (2 at 2.57 and 4 at 2.73 Å) and 2 Te at 2.70 Å", "Ir1": "6 Cr (2 at 2.57 and 4 at 2.73 Å), 2 Ir at 2.65 Å and 2 Te at 2.66 Å", "Ir2": "2 Te at 2.62 Å, 2 Ir at 2.65 Å and 6 Cr (2 at 2.67 and 4 at 2.73 Å)", "Te1": "2 Ir at 2.62 Å and 2 Cr at 2.70 Å", "Te2": "2 Ir at 2.66 Å and 2 Cr at 2.68 Å"}, "lowest_mixture_of_other_formulas": [{"formula": "Cr3Te4", "space_group": "C2/m", "share_of_atoms": 0.53, "formation_energy_eV_per_atom": -0.456, "structure_is_from": "the Materials Project"}, {"formula": "CrIr3", "space_group": "Pm-3m", "share_of_atoms": 0.424, "formation_energy_eV_per_atom": -0.246, "structure_is_from": "the Materials Project"}, {"formula": "IrTe2", "space_group": "C2/m", "share_of_atoms": 0.045, "formation_energy_eV_per_atom": -0.341, "structure_is_from": "the Materials Project"}], "energy_above_that_mixture_meV_per_atom": 139}, "structure": {"cell": {"a": 3.885, "b": 3.827, "c": 16.598}, "sites": [["Cr", "2a", 0, 0, 0], ["Cr", "2a", 0, 0, 0.3982], ["Ir", "2b", 0.5, 0, 0.4998], ["Ir", "2b", 0.5, 0, 0.8895], ["Te", "2a", 0, 0, 0.7832], ["Te", "2b", 0.5, 0, 0.1114]], "relaxed_in": "r²SCAN+rVV10", "before_relaxation": {"source": "a calculated one from the Alexandria database", "space_group": "Amm2", "cell": {"a": 3.894, "b": 3.814, "c": 17.427}, "sites": [["Cr", "2a", 0, 0, 0], ["Cr", "2a", 0, 0, 0.4107], ["Ir", "2b", 0.5, 0, 0.5032], ["Ir", "2b", 0.5, 0, 0.8992], ["Te", "2a", 0, 0, 0.7965], ["Te", "2b", 0.5, 0, 0.11]]}}, "notes_on_the_results": {"notes": ["DFT reaches this structure both by itself and after a learned potential has taken the relaxation's first steps. No distortion of lower symmetry was looked for, except any that an order of spins or orbitals brings, so the crystal may be unstable against one.", "Another order lies about as low in the rougher runs, and the net moment is small, so the kind of order isn't decided.", "The strongest bonds, judged by their lengths, form layers, and the shortest contact between those is Te–Te at 3.94 Å.", "The formation energy is relative to antiferromagnetic bcc Cr, fcc Ir and trigonal Te.", "Another structure of this formula, one from OQMD in space group Cmcm, lies 55 meV per atom below the crystal. That structure has a formation energy of −0.278 eV per atom and 20.7 Å³ per atom, and is listed with 6 atoms in its primitive cell. On its own mesh of k-points, that structure's gap is zero in r²SCAN+rVV10 (a full calculation may find another magnetic order, and a gap that differs by about 1 eV)."]}, "run_times": {"relaxation_and_ground_state": ["The learned potential PET-OMat, first guess at the structure, which DFT may not use (6 atoms): 11 s on 4 vCPUs (AMD EPYC).", "r²SCAN+rVV10 single point (6 atoms, 72 k-points, spin-polarised): 3.5 min on 4 vCPUs (AMD EPYC).", "r²SCAN+rVV10 relaxation, 9 runs: from 13 s (6 atoms, 320 k-points, spin-polarised, 2 steps) to 56 s (12 atoms, 160 k-points, spin-polarised, 8 steps) on 16 vCPUs (AMD EPYC), summing to 5.2 min.", "r²SCAN+rVV10 single point, 7 runs (6 atoms): from 10 s (270 k-points, light settings) to 19 s (384 k-points, spin-polarised, light settings) on 4 vCPUs, summing to 1.7 min.", "r²SCAN+rVV10 single point, 11 runs (spin-polarised, light settings): from 11 s (12 atoms, 135 k-points) to 48 s (24 atoms, 96 k-points) on 16 vCPUs, summing to 3.6 min.", "r²SCAN+rVV10 relaxation (6 atoms, 189 k-points, spin-polarised, 6 steps): 90 s on 16 vCPUs (AMD EPYC).", "r²SCAN+rVV10 single point with band energies (6 atoms, 720 k-points, bands at 334 k-points, spin-polarised): 24 s on 16 vCPUs (AMD EPYC).", "r²SCAN+rVV10 single point with density of states (6 atoms, 216 k-points, 1,728-point k-mesh for the density of states, spin-polarised): 15 s on 16 vCPUs (AMD EPYC).", "r²SCAN+rVV10+SOC single point with density of states (6 atoms, 216 k-points, 1,728-point k-mesh for the density of states): 44 s on 16 vCPUs (AMD EPYC).", "Together these used 3.5 vCPU-hours."]}}